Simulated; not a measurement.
{"formula": "Pd4Au3In", "space_group": "I4/mmm", "property": "Bader charges", "method": {"name": "r²SCAN, with Bader's analysis of the density", "program": "our DFT code", "known_error": "In our tests on over 100 crystals, our DFT code's and VASP's mean charges of an element differed by 0.01 e in the median, and by about 0.3 e at most, in perchlorates, where our DFT code's match a calculation with all the electrons."}, "notes": ["Sites are numbered by element in the order of the structure's list, and are given only where an element's atoms differ by 0.05 e or more.", "A Bader charge is not an oxidation state: in a salt it's usually smaller, and in an alloy it also counts how the atoms share the space.", "Our own script averages the atoms' charges, and gives any maximum of the density on a bond between two like atoms of a non-metal or metalloid to those atoms.", "Electrons between the atoms, as in an electride, count as an atom's unless the density has a maximum there.", "The values leave out spin–orbit coupling."], "structure": {"cell": {"a": 4.227, "c": 14.701}, "sites": [["Pd", "8g", 0, 0.5, 0.1237], ["Au", "2a", 0, 0, 0], ["Au", "4e", 0, 0, 0.2491], ["In", "2b", 0, 0, 0.5]], "relaxed_in": "r²SCAN", "starting_structure": "a calculated one from the Alexandria database"}, "values": {"mean_charges_e": {"Pd": -0.08, "Au": -0.19, "In": 0.9}, "charges_of_unlike_sites_e": {"Au1": -0.33, "Au2": -0.13}, "mean_basin_volumes_Å3": {"Pd": 15.8, "Au": 17.9, "In": 14.5}}, "ground_state": {"method": "r²SCAN", "program": "our DFT code", "energy_above_hull_meV_per_atom": 0, "magnetic_order": "none"}, "run_times": {"this_property": ["Our DFT code, r²SCAN single point with Bader charges (8 atoms, 800 k-points): 23 s on 4 vCPUs (AMD EPYC)."]}}